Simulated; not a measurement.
{"formula": "HfMoMn", "space_group": "Imma", "property": "magnetic ordering temperature, exchange couplings and magnons", "method": {"name": "r²SCAN linear response, with a classical Monte Carlo", "program": "The DFT code and UppASD 6.0.2"}, "notes": ["The spins are turned slightly, with all the electrons free to relax, and the energy is mapped on E = −Σ J e·e over pairs of unit vectors, so a positive J favours parallel spins.", "The model leaves out anisotropy, which can hold a collinear order against a small gain.", "The Curie–Weiss temperature is much rougher than an ordering temperature, and can have the wrong sign where couplings compete.", "A coupling's neighbours are the number of such pairs that an atom of its first site has, on average.", "The values leave out spin–orbit coupling.", "The remaining notes are on the crystal's structure and ground state.", "r²SCAN can give a metal moments that are too large, or that the real one lacks, and can choose the wrong order."], "caution": "Some of these results are doubtful; see the notes after them.", "structure": {"cell": {"a": 5.11, "b": 5.253, "c": 7.373}, "sites": [["Hf", "4e", 0, 0.25, 0.6255], ["Mo", "4c", 0.25, 0.25, 0.25], ["Mn", "4a", 0, 0, 0]], "relaxed_in": "r²SCAN", "starting_structure": "a calculated one, made by putting other elements into a structure from the Materials Project or the Crystallography Open Database and relaxing it with the learned potential PET-OMat"}, "values": {"neel_temperature_K": null, "mean_field_temperature_K": null, "curie_weiss_temperature_K": -19, "model_keeps_the_order": false, "magnon_bandwidth_meV": null, "mean_spins_with_what_they_induce_μB": {"Mn": 1.56}, "chief_couplings": [{"pair": "Mn–Mn", "distance_Å": 2.63, "neighbours": 2, "spins": "parallel", "J_meV": -13.1}, {"pair": "Mn–Mn", "distance_Å": 5.11, "neighbours": 2, "spins": "parallel", "J_meV": 10.8}, {"pair": "Mn–Mn", "distance_Å": 5.2, "neighbours": 4, "spins": "opposed", "J_meV": -20.0}, {"pair": "Mn–Mn", "distance_Å": 5.2, "neighbours": 4, "spins": "opposed", "J_meV": 0.9}, {"pair": "Mn–Mn", "distance_Å": 5.25, "neighbours": 2, "spins": "parallel", "J_meV": 16.8}, {"pair": "Mn–Mn", "distance_Å": 5.75, "neighbours": 4, "spins": "parallel", "J_meV": 5.4}, {"pair": "Mn–Mn", "distance_Å": 6.91, "neighbours": 8, "spins": "opposed", "J_meV": 2.7}, {"pair": "Mn–Mn", "distance_Å": 9.06, "neighbours": 2, "spins": "parallel", "J_meV": -3.0}, {"pair": "Mn–Mn", "distance_Å": 9.06, "neighbours": 6, "spins": "67% opposed", "J_meV": -1.8}, {"pair": "Mn–Mn", "distance_Å": 9.06, "neighbours": 4, "spins": "opposed", "J_meV": 0.2}]}, "ground_state": {"method": "r²SCAN", "program": "dft", "energy_above_hull_meV_per_atom": 44, "magnetic_order": "antiferromagnetic"}, "notes_on_the_results": {"notes": ["In this calculation it is a metal. The moment on Hf (0.19 μB) counts as induced, and not as a spin. Induced moments are by Hirshfeld's partitioning.", "All of one atom's couplings add up to: Mn +120 meV. In such a sum each counts as positive where it favours this order. The model fades them out between 12 and 24 Å, and each sum is of the faded ones, though the chief couplings are given whole. In the model, parallel spins lie 62 meV per spin above this order, with the structure held.", "Cooled in UppASD, the model ends in another collinear order, 30 meV per spin below this order. That gain is 33.4% of the cooled state's energy. In that state the Mn–Mn pairs at 2.63 Å that are parallel in this order have a mean cosine of −1.00, and the Mn–Mn pairs at 5.75 Å that are parallel in this order have a mean cosine of −1.00.", "In a classical Monte Carlo (UppASD) the cooled state orders at 573 K, against 695 K in mean field. Since that state isn't the collinear order that was calculated, neither of its temperatures is given as a value. Couplings from small turns may not hold so far from the calculated order, so they suggest only that turning some spins would lower it.", "The response is on a k-mesh of 500 points, with a smearing of 0.1 eV.", "A metal's distant couplings converge slowly. In our test on 142 metals of up to 16 atoms, by the force theorem, a k-mesh 1.5 times as fine, with the couplings faded out by 36 Å, changed the mean-field temperature by a median 1%. It changed those stiffnesses and magnon speeds that we would give as values by a median 3%, and one in ten by over 14%, and it reversed the order's stability against small turns in 9 of the metals."]}, "run_times": {"this_property": ["r²SCAN single point (12 atoms, 72 k-points, spin-polarised, light settings): 14 s on 4 vCPUs (AMD EPYC).", "r²SCAN single point with exchange couplings (12 atoms, 500 k-points, spin-polarised): 7.4 min on 16 vCPUs (Intel Xeon).", "UppASD, classical Heisenberg Monte Carlo temperature scan with the model's ground state (4 spins and 2,344 couplings per cell, supercells of some thousands of spins): 5.0 min on 4 vCPUs (Intel Xeon).", "Together these used 2.3 vCPU-hours."]}}